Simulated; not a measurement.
{"formula": "Rh4AuAl5", "space_group": "P4/mmm", "property": "orbital make-up of the electronic states", "method": {"name": "r²SCAN, with Löwdin's projections of the states", "program": "our DFT code", "known_error": "In our tests on 61 crystals, our DFT code and VASP agreed within 0.05 eV on a centre and 1 point on a share nine times in ten, but another choice of orbitals often changes a share by 10 to 60% of itself, and typically moves a centre by 0.1 eV, or by 0.3 for an early metal's d and 0.7 for a metal's p."}, "notes": ["Our DFT code projects the states on free atoms' orbitals, made orthogonal by Löwdin's method, and our own script averages over energy, so counts and shares are approximate.", "A shell's centre is the mean energy of the middle 80% of its filled states, over all its element's atoms, and its marks are the means around their 10% and 90% points. Its count includes its share of the bonds, so a formally empty shell has one too.", "Energies are from the Fermi level, and states are counted down to −12 eV, or −17 for Al 3p. A shell may have gaps between its marks, so its centre is a mean and needn't be a level. Weight in a distant band can pull a mark far out, and the centre too.", "Densities of states are of both spins, and are converged to about 5%, except beside narrow peaks and in dips. Those at the Fermi level are averaged over about 0.1 eV, so beside a steep edge they take in its tail.", "The rest of the states lies in shells that aren't named, such as most elements' outer s, or in no orbital, as between the atoms. Most metals' empty p shells aren't projected on, so their neighbours' counts and shares take in part of that weight.", "These states are calculated without spin–orbit coupling, which would split Au 5d."], "structure": {"cell": {"a": 2.976, "c": 15.559}, "sites": [["Rh", "2g", 0, 0, 0.2102], ["Rh", "2g", 0, 0, 0.404], ["Au", "1a", 0, 0, 0], ["Al", "1d", 0.5, 0.5, 0.5], ["Al", "2h", 0.5, 0.5, 0.115], ["Al", "2h", 0.5, 0.5, 0.3071]], "relaxed_in": "r²SCAN", "starting_structure": "a calculated one from the Alexandria database"}, "values": {"filled_shells": {"Rh 4d": {"electrons_per_atom": 8.5, "centre_eV": -3.5, "lower_mark_eV": -5.9, "upper_mark_eV": -1.8}, "Au 5d": {"electrons_per_atom": 9.6, "centre_eV": -5.98, "lower_mark_eV": -7.8, "upper_mark_eV": -3.9}, "Al 3p": {"electrons_per_atom": 2.1, "centre_eV": -4.87, "lower_mark_eV": -8.5, "upper_mark_eV": -1.5}}, "states_at_the_fermi_level_per_eV_per_atom": 0.25, "mean_states_per_eV_per_atom_in_ranges_from_the_fermi_level": {"−1.5 to 0 eV": 0.25, "−0.3 to 0 eV": 0.23, "0 to 0.3 eV": 0.3, "0 to 1.5 eV": 0.35}, "shares_at_the_fermi_level_percent": {"Rh 4d": 52, "Al 3p": 30, "Au 5d": 3, "the rest": 15}, "states_at_the_fermi_level_per_eV_per_atom_of_its_element": {"Rh 4d": 0.33, "Au 5d": 0.071, "Al 3p": 0.15}}, "ground_state": {"method": "r²SCAN", "program": "our DFT code", "energy_above_hull_meV_per_atom": 34, "magnetic_order": "none"}, "notes_on_the_results": {"notes": ["Within 1.5 eV of the Fermi level the density of states, per eV and atom and averaged over about 0.1 eV, is highest (0.52) at +0.45 eV. It stays above half of that from +0.08 to +1.38 eV. Within 1.5 eV of the Fermi level it is lowest (0.20) at −0.70 eV."]}, "run_times": {"this_property": ["Our DFT code, r²SCAN single point with density of states (10 atoms, 432 k-points, 2,420-point k-mesh for the density of states): 14 s on 16 vCPUs (AMD EPYC)."]}}